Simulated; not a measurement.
{"formula": "HgTl2Te", "space_group": "R-3m", "property": "band gap", "method": {"name": "HSE06, without phonons or spin–orbit coupling, but for the values that name the coupling", "program": "dft", "known_error": "In our tests on 27 semiconductors to which it gave under 1 eV, HSE06 missed the measured gap by 0.2 eV on average."}, "notes": ["HSE06's band edges were sought on its k-mesh, at points where the ground state's bands lie at or near their edges, and where its own levels pointed to a narrower gap. So a place that symmetry doesn't fix is usually taken from those bands, and is only rough.", "The change that spin–orbit coupling makes to the gap is from HSE06 made self-consistent with it.", "In our tests on 16 gaps under 4 eV, HSE06 with the coupling was 0.2 eV narrower than measured on average, and it can be 1 eV narrower in an ionic crystal.", "Coordinates of k are in the reciprocal axes of the conventional cell."], "caution": "Some of these results are doubtful; see the notes after them.", "structure": {"cell": {"a": 5.029, "c": 17.582}, "sites": [["Hg", "3a", 0, 0, 0], ["Tl", "6c", 0, 0, 0.2537], ["Te", "3b", 0, 0, 0.5]], "relaxed_in": "r²SCAN+rVV10", "starting_structure": "a calculated one from the Alexandria database"}, "values": {"band_gap_eV": 0.34, "gap_type": "indirect", "valence_top_at": "zone-boundary point k = (0, 0, 1.5)", "conduction_bottom_at": "near k = (0.2, 0.2, 1.5)", "least_direct_gap_eV": 1.25, "least_direct_gap_at": "zone-boundary point k = (0.5, 0, 0.5)", "band_gap_with_spin_orbit_eV": 0.0}, "ground_state": {"method": "r²SCAN+rVV10", "program": "dft", "energy_above_hull_meV_per_atom": 23, "band_gap_eV": 0.29, "band_gap_with_spin_orbit_eV": 0.0, "magnetic_order": "none"}, "notes_on_the_results": {"notes": ["With the coupling, any gap is under 0.05 eV.", "The remaining notes are on the crystal's structure and ground state.", "The crystal's relaxation began in space group C2/m with 4 atoms in the primitive cell, and ended within 0.03 Å of the higher symmetry of space group R-3m."]}, "run_times": {"this_property": ["HSE06 single point with band energies, 3 runs (4 atoms): from 7 s (30 k-points, bands at 2 k-points) to 30 s (108 k-points, bands at 1 k-point) on 16 vCPUs, summing to 62 s.", "HSE06+SOC single point with band energies, 2 runs (4 atoms, bands at 2 k-points): 44 s (30 k-points) and 2.5 min (108 k-points) on 16 vCPUs (AMD EPYC).", "Together these used 67 vCPU-minutes."]}}